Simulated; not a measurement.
{"formula": "Mg2GaNbN4", "space_group": "Pmn2_1", "property": "orbital make-up of the electronic states", "method": {"name": "r²SCAN, with Löwdin's projections of the states", "program": "our DFT code", "known_error": "In our tests on 61 crystals, our DFT code and VASP agreed within 0.05 eV on a centre and 1 point on a share nine times in ten, but another choice of orbitals often changes a share by 10 to 60% of itself, and typically moves a centre by 0.1 eV, or by 0.3 for an early metal's d and 0.7 for a metal's p."}, "notes": ["Our DFT code projects the states on free atoms' orbitals, made orthogonal by Löwdin's method, and our own script averages over energy, so counts and shares are approximate.", "A shell's centre is the mean energy of the middle 80% of its filled states, over all its element's atoms, and its marks are the means around their 10% and 90% points. Its count includes its share of the bonds, so a formally empty shell has one too.", "What a shell has below the lowest energy that is counted, as in the 2s bands of N, O and F, is left out, so its count can be short.", "Energies are from the valence-band top, and states are counted down to −12 eV, or −17 for Ga 4s. A shell may have gaps between its marks, so its centre is a mean and needn't be a level. Weight in a distant band can pull a mark far out, and the centre too.", "The shares of the highest filled and the lowest empty state are means over any states that are degenerate with them. Those within 0.3 eV can differ, since a flatter band nearby can outweigh that state.", "The rest of the states lies in shells that aren't named, such as most elements' outer s, or in no orbital, as between the atoms. Most metals' empty p shells aren't projected on, so their neighbours' counts and shares take in part of that weight.", "The remaining notes are on the crystal's structure and ground state.", "The gap in r²SCAN is typically 20 to 30% too narrow, by our tests."], "values": {"filled_shells": {"Ga 4s": {"electrons_per_atom": 0.8, "centre_eV": -7.75, "lower_mark_eV": -14.0, "upper_mark_eV": -3.6}, "Ga 4p": {"electrons_per_atom": 1.0, "centre_eV": -2.94, "lower_mark_eV": -4.1, "upper_mark_eV": -1.2}, "Nb 4d": {"electrons_per_atom": 3.0, "centre_eV": -2.71, "lower_mark_eV": -4.5, "upper_mark_eV": -1.1}, "N 2p": {"electrons_per_atom": 4.5, "centre_eV": -1.78, "lower_mark_eV": -4.1, "upper_mark_eV": -0.4}}, "shares_within_0.3_eV_of_the_valence_band_top_percent": {"N 2p": 94, "Nb 4d": 1, "the rest": 4}, "shares_within_0.3_eV_of_the_conduction_band_bottom_percent": {"Nb 4d": 50, "N 2p": 15, "Ga 4s": 9, "Ga 4p": 4, "the rest": 22}, "shares_of_the_highest_filled_state_percent": {"N 2p": 97, "the rest": 3}, "shares_of_the_lowest_empty_state_percent": {"Nb 4d": 49, "N 2p": 14, "Ga 4s": 9, "Ga 4p": 1, "the rest": 26}}, "structure": {"cell": {"a": 6.632, "b": 5.84, "c": 5.222}, "sites": [["Mg", "4b", 0.2498, 0.1668, 0], ["Ga", "2a", 0, 0.333, 0.4939], ["Nb", "2a", 0, 0.6601, 0.9944], ["N", "2a", 0, 0.3489, 0.1196], ["N", "2a", 0, 0.6484, 0.6242], ["N", "4b", 0.249, 0.8201, 0.0956]], "relaxed_in": "r²SCAN", "starting_structure": "a calculated one from the Alexandria database"}, "ground_state": {"method": "r²SCAN", "program": "our DFT code", "energy_above_hull_meV_per_atom": 60, "magnetic_order": "none"}, "run_times": {"this_property": ["Our DFT code, r²SCAN single point with density of states (16 atoms, 100 k-points, 990-point k-mesh for the density of states): 36 s on 16 vCPUs (AMD EPYC)."]}}